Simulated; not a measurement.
{"formula": "Ca3Pt3Al", "space_group": "Cmcm", "property": "orbital make-up of the electronic states", "method": {"name": "r²SCAN, with Löwdin's projections of the states", "program": "our DFT code", "known_error": "In our tests on 61 crystals, our DFT code and VASP agreed within 0.05 eV on a centre and 1 point on a share nine times in ten, but another choice of orbitals often changes a share by 10 to 60% of itself, and typically moves a centre by 0.1 eV, or by 0.3 for an early metal's d and 0.7 for a metal's p."}, "notes": ["Our DFT code projects the states on free atoms' orbitals, made orthogonal by Löwdin's method, and our own script averages over energy, so counts and shares are approximate.", "A shell's centre is the mean energy of the middle 80% of its filled states, over all its element's atoms, and its marks are the means around their 10% and 90% points. Its count includes its share of the bonds, so a formally empty shell has one too.", "Energies are from the Fermi level, and states are counted down to −12 eV, or −17 for Al 3p. A shell may have gaps between its marks, so its centre is a mean and needn't be a level. Weight in a distant band can pull a mark far out, and the centre too.", "Densities of states are of both spins, and are converged to about 5%, except beside narrow peaks and in dips. Those at the Fermi level are averaged over about 0.1 eV, so beside a steep edge they take in its tail.", "The rest of the states lies in shells that aren't named, such as most elements' outer s, or in no orbital, as between the atoms. Most metals' empty p shells aren't projected on, so their neighbours' counts and shares take in part of that weight.", "The empty d shell of Ca is projected on for the shares, and not for the counts.", "The d shell of Ca is wide enough to take in part of the neighbours' states, so its weight at the Fermi level can be too high.", "These states are calculated without spin–orbit coupling, which would split Pt 5d."], "structure": {"cell": {"a": 4.129, "b": 10.622, "c": 13.988}, "sites": [["Ca", "4c", 0, 0.0043, 0.25], ["Ca", "8f", 0, 0.2872, 0.1068], ["Pt", "4c", 0, 0.7064, 0.25], ["Pt", "8f", 0, 0.424, 0.5851], ["Al", "4a", 0, 0, 0]], "relaxed_in": "r²SCAN", "starting_structure": "a calculated one from the Alexandria database"}, "values": {"filled_shells": {"Pt 5d": {"electrons_per_atom": 9.3, "centre_eV": -3.42, "lower_mark_eV": -4.8, "upper_mark_eV": -2.0}, "Al 3p": {"electrons_per_atom": 2.4, "centre_eV": -3.35, "lower_mark_eV": -5.8, "upper_mark_eV": -0.5}}, "states_at_the_fermi_level_per_eV_per_atom": 0.39, "mean_states_per_eV_per_atom_in_ranges_from_the_fermi_level": {"−1.5 to 0 eV": 0.37, "−0.3 to 0 eV": 0.35, "0 to 0.3 eV": 0.51, "0 to 1.5 eV": 0.58}, "shares_at_the_fermi_level_percent": {"Ca 3d": 28, "Pt 5d": 21, "Al 3p": 19, "the rest": 33}, "states_at_the_fermi_level_per_eV_per_atom_of_its_element": {"Ca 3d": 0.25, "Pt 5d": 0.19, "Al 3p": 0.51}}, "ground_state": {"method": "r²SCAN", "program": "our DFT code", "energy_above_hull_meV_per_atom": 23, "magnetic_order": "none"}, "notes_on_the_results": {"notes": ["Within 1.5 eV of the Fermi level the density of states, per eV and atom and averaged over about 0.1 eV, is highest (0.88) at the upper end of that range. Within 1.5 eV of the Fermi level it is lowest (0.25) at the lower end of that range."]}, "run_times": {"this_property": ["Our DFT code, r²SCAN single point with density of states, 2 runs (14 atoms, 243 k-points, 1,445-point k-mesh for the density of states): 40 to 43 s each on 16 vCPUs (AMD EPYC).", "Of these, the runs added for the analysis of the shells (methods run: r²SCAN) used 11 vCPU-minutes.", "Of these, the runs added for the analysis of the Fermi level (methods run: r²SCAN) used 11 vCPU-minutes.", "A calculation may also rest on runs that weren't added for it."]}}